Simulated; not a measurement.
{"formula": "Sr2CaReO6", "space_group": "P2_1/c", "property": "surface energy and work function", "of": {"face": "(1 0 -1)", "termination": "O, with O at 0.27 Å and O at 0.89 Å beneath it as cut"}, "method": {"name": "r²SCAN on a slab", "program": "dft", "known_error": "In our r²SCAN tests on four faces of Fe and Ni, work functions were 0.25 to 1.0 eV too low, and Fe's mean surface energy matched measurement; other magnets' are untested."}, "notes": ["The slab was started in the crystal's magnetic order, and no other was tried at the face.", "The surface stress is rough: in our test on one face of a metal, it went from 0.8 to 1.9 N/m with the mesh and the thickness.", "The moments are sizes, for each element's outermost atoms, however deep those lie. Each is within a sphere whose radius is about 0.4 of its atom's shortest bond, so a change in that bond at the face changes the value by that alone.", "The cut breaks 12.5 Sr–O (2.51 to 2.82 Å), 4.2 Ca–O (2.28 Å) and 4.2 Re–O (1.89 Å) bonds per nm², for the two new faces together.", "The slab is bare and stoichiometric. A learned potential (PET-OMat) chose its cut and starting positions, from which r²SCAN relaxed it, with its middle held. A reconstruction may have been missed, and no other thickness was tried.", "The values leave out spin–orbit coupling.", "The remaining notes are on the crystal's structure and ground state.", "Without a U, r²SCAN can turn an insulating oxide or halide with moments into a metal.", "The magnetic orders were compared without spin–orbit coupling, which is strong on Re, and can change which is lowest.", "r²SCAN can give a metal moments that are too large, or that the real one lacks, and can choose the wrong order."], "caution": "The crystal's structure or ground state is in some doubt; see the notes after the results.", "structure": {"cell": {"a": 5.739, "b": 5.842, "c": 9.964, "beta": 124.56}, "sites": [["Sr", "4e", 0.2581, 0.0428, 0.751], ["Ca", "2a", 0, 0, 0], ["Re", "2d", 0.5, 0, 0.5], ["O", "4e", 0.1949, 0.0229, 0.272], ["O", "4e", 0.267, 0.6831, 0.0347], ["O", "4e", 0.3607, 0.2283, 0.0451]], "relaxed_in": "r²SCAN", "starting_structure": "a calculated one from the Materials Project", "slab": {"atoms": 40, "thickness_A": 11.5, "surface_cell": {"a": 5.84, "b": 8.21, "gamma": 90.0}}}, "values": {"surface_energy_J_per_m2": 1.18, "work_function_eV": 3.83, "tensile_surface_stress_averaged_over_directions_N_per_m": -0.7, "outer_atoms_move_out_from_slab_middle_A": {"O": -0.33}, "moment_within_spheres_of_topmost_atoms_μB": {"Re": 0.33}, "their_moment_within_spheres_in_the_crystal_μB": {"Re": 0.43}}, "ground_state": {"method": "r²SCAN", "program": "dft", "energy_above_hull_meV_per_atom": 0, "magnetic_order": "ferromagnetic", "kind_of_order_is_decided_in_this_method": false}, "notes_on_the_results": {"notes": ["The slab has a gap of 0.20 eV, at whose middle the Fermi level is taken.", "Another cut of this face gives 1.19 J/m².", "The remaining notes are on the crystal's structure and ground state.", "The magnetic order is undecided, since the lowest states are too close to rank with confidence.", "Spin–orbit coupling takes the ground state's density of states at the Fermi level from 0.12 to 0.15 per eV per atom."]}, "run_times": {"this_property": ["The learned potential PET-OMat, first guess at the structure, which DFT may not use (20 atoms): 8 s on 4 vCPUs (Intel Xeon).", "The learned potential PET-OMat, screening and relaxations of candidate slabs, 3 runs (at most 96 atoms): from 2.7 min (1 face) to 6.3 min (14 faces) on 16 vCPUs, summing to 12 min.", "r²SCAN relaxation in a fixed cell, 4 runs (40 atoms, spin-polarised, cell with vacuum): from 90 s (35 k-points, 7 steps) to 6.4 min (35 k-points, 12 steps) on 16 vCPUs, summing to 16 min.", "r²SCAN single point, 5 runs (spin-polarised): from 46 s (20 atoms, 840 k-points) to 7.2 min (40 atoms, 70 k-points, cell with vacuum) on 16 vCPUs, summing to 18 min.", "r²SCAN single point, 2 runs (spin-polarised): 5 s (20 atoms, 840 k-points) and 14 s (40 atoms, 100 k-points, cell with vacuum) on one H100 GPU.", "r²SCAN single point with band energies (40 atoms, 70 k-points, bands at 22 k-points, spin-polarised, cell with vacuum): 5.5 min on 16 vCPUs (Intel Xeon).", "Together these used 14 vCPU-hours and 20 s of an H100.", "These runs were for 4 cuts of its faces together."]}}